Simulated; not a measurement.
{"formula": "La2ScGaO6", "space_group": "P2_1/c", "property": "phonon spectrum", "method": {"name": "harmonic phonons by finite displacements in r²SCAN", "program": "The DFT code for the forces and phonopy 4.13 for the interpolation, with our own scripts for the force constants and sums", "known_error": "In our tests of r²SCAN on insulators without moments, the highest optical frequency at Γ, without any longitudinal shift, was typically 1.3% from the measured one (91 crystals) and the entropy at 298 K 1.2% (62), with nine in ten within about 6 and 4%, but one soft polar mode was 30% too low."}, "notes": ["The force constants are from frozen waves at 8 distinct wavevectors, on a superlattice that is at least 11 Å across.", "The LO–TO splitting is from Born charges and ε∞ found by perturbation theory with r²SCAN.", "The sums over the modes are given whether or not the crystal survives to each temperature, and leave out anharmonicity and thermal expansion.", "An instability between the calculated wavevectors could be missed, as could a weak one to a uniform strain.", "The Debye temperature is that of a Debye spectrum with the same mean frequency, and can lie far from the usual one, which rests on the sound waves.", "The dispersion's lines are in the reciprocal axes of the conventional cell, and run from Γ up to the wave that doubles the primitive cell. A point with * is interpolated, which is least sure for the lowest branches, and can make a real mode imaginary. At ζ = 0 the longitudinal modes have their shift for that direction.", "Wavevectors q are in the reciprocal axes of the conventional cell.", "The remaining notes are on the crystal's structure and ground state.", "The gap in r²SCAN is typically 20 to 30% too narrow, by our tests."], "values": {"has_imaginary_modes": false, "highest_frequency_cm-1": 690, "optical_frequencies_at_gamma_cm-1": [88, 88, 107, 109, 114, 128, 134, 140, 149, 154, 156, 164, 165, 167, 169, 179, 184, 197, 247, 252, 257, 266, 269, 270, 270, 295, 304, 305, 309, 322, 322, 324, 326, 337, 337, 340, 345, 361, 402, 409, 417, 422, 426, 452, 453, 460, 476, 497, 524, 531, 535, 540, 546, 557, 617, 668, 690], "frequencies_at_zone_boundary_cm-1": {"q = (0, 0, 1/2)": [68, 68, 71, 71, 111, 111, 112, 112, 126, 126, 127, 127, 152, 152, 166, 166, 179, 179, 204, 204, 211, 211, 260, 260, 269, 269, 279, 279, 290, 290, 304, 304, 324, 324, 331, 331, 343, 343, 344, 344, 406, 406, 412, 412, 454, 454, 457, 457, 471, 471, 518, 518, 528, 528, 548, 548, 632, 632, 683, 683], "q = (1/2, 1/2, 1/2)": [72, 72, 86, 86, 100, 100, 103, 103, 106, 106, 146, 146, 166, 166, 173, 173, 199, 199, 207, 207, 247, 247, 262, 262, 262, 262, 276, 276, 298, 298, 298, 298, 314, 314, 340, 340, 342, 342, 347, 347, 390, 390, 395, 395, 452, 452, 485, 485, 494, 494, 528, 528, 534, 534, 556, 556, 626, 626, 663, 663], "q = (0, 1/2, 1/2)": [78, 78, 88, 88, 91, 91, 102, 102, 118, 118, 127, 127, 184, 184, 186, 186, 198, 198, 199, 199, 221, 221, 270, 270, 271, 271, 277, 277, 286, 286, 313, 313, 326, 326, 332, 332, 353, 353, 368, 368, 378, 378, 388, 388, 450, 450, 464, 464, 488, 488, 492, 492, 528, 528, 539, 539, 662, 662, 673, 673], "q = (1/2, 0, 1/2)": [80, 80, 86, 86, 94, 94, 112, 112, 116, 116, 132, 132, 168, 168, 172, 172, 193, 193, 208, 208, 220, 220, 229, 229, 264, 264, 277, 277, 292, 292, 300, 300, 322, 322, 335, 335, 338, 338, 369, 369, 379, 379, 386, 386, 449, 449, 465, 465, 494, 494, 523, 523, 532, 532, 539, 539, 658, 658, 674, 674], "q = (1/2, 0, 0)": [82, 85, 91, 92, 98, 101, 101, 108, 110, 113, 116, 122, 166, 170, 178, 186, 196, 201, 204, 207, 221, 224, 235, 242, 245, 251, 273, 285, 292, 299, 300, 308, 311, 318, 329, 343, 343, 344, 357, 370, 372, 379, 384, 387, 439, 452, 456, 463, 507, 510, 513, 516, 522, 528, 530, 541, 666, 667, 672, 678], "q = (0, 1/2, 0)": [83, 83, 89, 89, 97, 97, 115, 115, 116, 116, 125, 125, 168, 168, 194, 194, 196, 196, 205, 205, 212, 212, 266, 266, 269, 269, 282, 282, 287, 287, 309, 309, 325, 325, 337, 337, 344, 344, 366, 366, 384, 384, 394, 394, 460, 460, 465, 465, 473, 473, 513, 513, 529, 529, 540, 540, 653, 653, 671, 671], "q = (1/2, 1/2, 0)": [83, 83, 85, 85, 98, 98, 101, 101, 120, 120, 126, 126, 183, 183, 188, 188, 204, 204, 210, 210, 223, 223, 241, 241, 273, 273, 283, 283, 290, 290, 301, 301, 322, 322, 329, 329, 351, 351, 368, 368, 380, 380, 382, 382, 453, 453, 484, 484, 505, 505, 511, 511, 533, 533, 547, 547, 648, 648, 658, 658]}, "dispersion_cm-1": {"(ζ, 0, 0)": {"ζ = 0": [0, 0, 0, 88, 88, 107, 109, 114, 128, 134, 140, 149, 156, 159, 165, 167, 168, 179, 184, 193, 197, 247, 252, 257, 269, 270, 270, 294, 295, 303, 309, 316, 322, 325, 326, 327, 337, 337, 340, 360, 402, 409, 417, 422, 425, 451, 453, 460, 476, 497, 505, 524, 531, 540, 543, 546, 617, 652, 668, 690], "ζ = 1/4*": [59, 61, 84, 86, 98, 101, 107, 113, 119, 127, 130, 133, 159, 168, 172, 174, 182, 185, 187, 197, 208, 221, 242, 253, 258, 278, 279, 289, 292, 301, 303, 311, 319, 323, 330, 332, 337, 338, 345, 353, 392, 395, 398, 405, 449, 451, 454, 463, 479, 503, 516, 524, 527, 532, 534, 539, 646, 656, 670, 687], "ζ = 1/2": [82, 85, 91, 92, 98, 101, 101, 108, 110, 113, 116, 122, 166, 170, 178, 186, 196, 201, 204, 207, 221, 224, 235, 242, 245, 251, 273, 285, 292, 299, 300, 308, 311, 318, 329, 343, 343, 344, 357, 370, 372, 379, 384, 387, 439, 452, 456, 463, 507, 510, 513, 516, 522, 528, 530, 541, 666, 667, 672, 678]}, "(0, ζ, 0)": {"ζ = 0": [0, 0, 0, 88, 88, 107, 109, 116, 128, 134, 140, 149, 154, 164, 165, 167, 169, 179, 184, 191, 200, 247, 252, 257, 266, 269, 271, 289, 303, 305, 309, 322, 322, 323, 325, 329, 337, 340, 345, 361, 398, 409, 417, 422, 426, 451, 453, 460, 461, 489, 497, 524, 535, 540, 546, 557, 617, 645, 668, 690], "ζ = 1/4*": [49, 55, 70, 92, 100, 105, 111, 113, 124, 127, 130, 133, 161, 172, 174, 178, 184, 188, 193, 198, 203, 235, 253, 260, 269, 272, 277, 290, 297, 300, 311, 319, 321, 324, 326, 332, 337, 341, 350, 365, 387, 396, 409, 413, 443, 452, 456, 461, 473, 490, 499, 516, 532, 537, 538, 551, 638, 647, 665, 686], "ζ = 1/2": [83, 83, 89, 89, 97, 97, 115, 115, 116, 116, 125, 125, 168, 168, 194, 194, 196, 196, 205, 205, 212, 212, 266, 266, 269, 269, 282, 282, 287, 287, 309, 309, 325, 325, 337, 337, 344, 344, 366, 366, 384, 384, 394, 394, 460, 460, 465, 465, 473, 473, 513, 513, 529, 529, 540, 540, 653, 653, 671, 671]}, "(0, 0, ζ)": {"ζ = 0": [0, 0, 0, 88, 88, 107, 109, 114, 128, 134, 140, 149, 156, 164, 165, 167, 168, 179, 184, 191, 197, 247, 252, 257, 267, 269, 270, 293, 295, 303, 309, 321, 322, 325, 326, 327, 337, 337, 344, 360, 402, 409, 417, 422, 425, 451, 453, 460, 476, 484, 497, 524, 531, 540, 546, 557, 617, 642, 668, 690], "ζ = 1/4*": [39, 39, 66, 84, 90, 102, 113, 114, 124, 130, 135, 145, 154, 161, 166, 166, 170, 184, 184, 199, 206, 233, 251, 262, 265, 270, 273, 290, 290, 302, 307, 309, 317, 324, 332, 332, 338, 341, 344, 353, 405, 408, 409, 418, 443, 450, 454, 459, 469, 490, 497, 525, 530, 538, 542, 554, 623, 640, 673, 688], "ζ = 1/2": [68, 68, 71, 71, 111, 111, 112, 112, 126, 126, 127, 127, 152, 152, 166, 166, 179, 179, 204, 204, 211, 211, 260, 260, 269, 269, 279, 279, 290, 290, 304, 304, 324, 324, 331, 331, 343, 343, 344, 344, 406, 406, 412, 412, 454, 454, 457, 457, 471, 471, 518, 518, 528, 528, 548, 548, 632, 632, 683, 683]}}, "density_of_states": {"bin_width_cm-1": 40, "percent_of_modes": [0, 3, 12, 5, 10, 6, 8, 10, 10, 7, 1, 7, 6, 8, 0, 1, 5, 1]}, "mean_frequency_cm-1": 314, "mean_frequency_by_element_cm-1": {"La": 129, "Sc": 312, "Ga": 234, "O": 390}, "debye_temperature_of_the_mean_frequency_K": 603, "widest_gap_cm-1": 60, "branch_groups": [{"branches": 56, "range_cm-1": [0, 557], "kinetic_energy_percent": {"O": 58, "La": 21, "Ga": 11, "Sc": 10}}, {"branches": 4, "range_cm-1": [617, 690], "kinetic_energy_percent": {"O": 94}}], "zero_point_energy_meV_per_atom": 58.4, "vibrational_free_energy_meV_per_atom": {"50 K": 58, "100 K": 57, "200 K": 46, "298 K": 28, "600 K": -65, "1000 K": -245}, "vibrational_entropy_J_per_K_mol_atoms": {"50 K": 1.4, "100 K": 5.3, "200 K": 14.1, "298 K": 21.4, "600 K": 36.9, "1000 K": 49.2}, "isochoric_heat_capacity_J_per_K_mol_atoms": {"50 K": 3.2, "100 K": 8.7, "200 K": 16.5, "298 K": 20.2, "600 K": 23.5, "1000 K": 24.4}, "isochoric_specific_heat_at_298_K_J_per_g_K": 0.413, "mean_on_site_force_constant_N_per_m": {"La": 182, "Sc": 290, "Ga": 257, "O": 164}, "rms_displacement_along_one_axis_at_298_K_Å": {"La": 0.072, "Sc": 0.061, "Ga": 0.06, "O": 0.082}, "rms_displacement_along_one_axis_at_0_K_Å": {"La": 0.034, "Sc": 0.038, "Ga": 0.035, "O": 0.057}, "rms_displacement_by_axis_at_298_K_Å": {"La": {"a": 0.071, "b": 0.074, "c": 0.07}, "Sc": {"a": 0.061, "b": 0.061, "c": 0.061}, "Ga": {"a": 0.059, "b": 0.06, "c": 0.059}, "O": {"a": 0.08, "b": 0.084, "c": 0.081}}}, "structure": {"cell": {"a": 5.601, "b": 5.644, "c": 9.705, "beta": 125.02}, "sites": [["La", "4e", 0.2592, 0.0345, 0.7507], ["Sc", "2a", 0, 0, 0], ["Ga", "2d", 0.5, 0, 0.5], ["O", "4e", 0.1731, 0.0193, 0.2559], ["O", "4e", 0.2643, 0.7078, 0.0441], ["O", "4e", 0.3374, 0.2181, 0.0444]], "relaxed_in": "r²SCAN", "starting_structure": "a calculated one from the Alexandria database"}, "ground_state": {"method": "r²SCAN", "program": "dft", "energy_above_hull_meV_per_atom": 9, "magnetic_order": "none"}, "notes_on_the_results": {"notes": ["The optical frequencies at Γ are without the shift of the longitudinal modes, which takes none above the highest.", "The zone's boundary is listed only where a wave doubles the cell. The softest mode there has 77% of its kinetic energy on La and 11% on O, and moves the atoms mostly along b. La moves furthest."]}, "run_times": {"this_property": ["r²SCAN single point, 37 runs (20 atoms, 32 k-points): 18 to 28 s each on 4 vCPUs (AMD EPYC), summing to 15 min.", "r²SCAN single point, 108 runs (40 atoms, 16 k-points): 11 to 29 s each on 16 vCPUs, summing to 28 min.", "r²SCAN DFPT permittivity and Born charges with their ground state (20 atoms, 36 k-points, further k-points of its own for the field's response): 19 s on 16 vCPUs (AMD EPYC).", "phonopy, phonon spectrum and thermal properties from given force constants (20 atoms): 6 s on 4 vCPUs (AMD EPYC).", "phonopy, phonon density of states from given force constants (20 atoms): 3 s on 4 vCPUs (AMD EPYC).", "phonopy, phonon dispersion from given force constants (20 atoms): 2 s on 4 vCPUs (AMD EPYC).", "Together these used 8.5 vCPU-hours."]}}